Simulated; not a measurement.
{"formula": "K2PbF4", "space_group": "Pbam", "property": "band gap", "method": {"name": "HSE06, without phonons or spin–orbit coupling, but for the values that name the coupling", "program": "dft", "known_error": "In our tests on ten halides of Tl or Pb, HSE06 without spin–orbit coupling missed the measured gap by 0.3 eV on average, either way."}, "notes": ["HSE06's band edges were sought on its k-mesh, at points where the ground state's bands lie at or near their edges, and where its own levels pointed to a narrower gap. So a place that symmetry doesn't fix is usually taken from those bands, and is only rough.", "The change that spin–orbit coupling makes to the gap is from HSE06 made self-consistent with it.", "In our tests on five halides of Tl or Pb, HSE06's gap with the coupling was 0.4 to 1.0 eV narrower than the measured one.", "Coordinates of k are in the reciprocal axes of the conventional cell."], "structure": {"cell": {"a": 6.491, "b": 10.752, "c": 3.853}, "sites": [["K", "4g", 0.0642, 0.3168, 0], ["Pb", "2b", 0, 0, 0.5], ["F", "4g", 0.2309, 0.0433, 0], ["F", "4h", 0.1539, 0.7953, 0.5]], "relaxed_in": "r²SCAN", "starting_structure": "a calculated one from the Alexandria database"}, "values": {"band_gap_eV": 5.1, "gap_type": "indirect", "valence_top_at": "near k = (0.31, 0, 0.5)", "conduction_bottom_at": "zone-boundary point k = (0.5, 0.5, 0)", "least_direct_gap_eV": 5.77, "least_direct_gap_at": "zone-boundary point k = (0.5, 0.5, 0)", "band_gap_with_spin_orbit_eV": 4.78, "least_direct_gap_with_spin_orbit_eV": 5.46}, "ground_state": {"method": "r²SCAN", "program": "dft", "energy_above_hull_meV_per_atom": 14, "band_gap_eV": 4.22, "band_gap_with_spin_orbit_eV": 3.9, "magnetic_order": "none"}, "run_times": {"this_property": ["HSE06 single point with band energies (14 atoms, 30 k-points, bands at 8 k-points): 36 s on 16 vCPUs (AMD EPYC).", "HSE06 single point with band energies (14 atoms, 20 k-points, bands at 2 k-points): 9 s on 16 vCPUs (AMD EPYC).", "HSE06+SOC single point with band energies (14 atoms, 20 k-points, bands at 2 k-points): 52 s on 16 vCPUs (AMD EPYC).", "Together these used 26 vCPU-minutes."]}}